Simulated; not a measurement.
{"formula": "Cs2Ni2RhS4", "space_group": "Fmmm", "property": "plasma frequency and Fermi velocity", "method": {"name": "r²SCAN+rVV10", "program": "The DFT code and BoltzTraP2 26.3.1", "known_error": "In our tests on 28 metals, its plasma frequencies missed the measured ones by 13% in the median and were mostly too high, most of all in the magnets Fe and FeSn, at 1.7 and 2.6 times the measured."}, "notes": ["BoltzTraP2 interpolated the bands from 475 irreducible k-points. The sums over the Fermi surface are at 300 K, without spin–orbit coupling. The plasma frequency is Drude's, unscreened. All electrons are taken to have one mean free path λ, which isn't calculated. Correlations that make electrons heavier are left out.", "These are the figures of the magnetic order that is given, and can change much with that order.", "The remaining notes are on the crystal's structure and ground state.", "r²SCAN+rVV10 can give a metal moments that are too large, or that the real one lacks, and can choose the wrong order."], "caution": "Some of these results are doubtful; see the notes after them.", "values": {"plasma_frequency_eV": 0.32, "rms_fermi_velocity_1e5_m_per_s": 0.72, "resistivity_times_mean_free_path_1e-16_ohm_m2": 375, "lowest_plasma_frequency_eV": 0.11, "highest_plasma_frequency_eV": 0.48, "resistivity_times_mean_free_path_along_best_axis_1e-16_ohm_m2": 182, "resistivity_times_mean_free_path_along_worst_axis_1e-16_ohm_m2": null, "spin_polarisation_of_current_percent": -100}, "structure": {"cell": {"a": 5.903, "b": 10.196, "c": 14.353}, "sites": [["Cs", "8i", 0, 0, 0.3348], ["Ni", "8e", 0.25, 0.25, 0], ["Rh", "4a", 0, 0, 0], ["S", "16m", 0, 0.1774, 0.1022]], "relaxed_in": "r²SCAN+rVV10", "starting_structure": "a calculated one, made by putting other elements into a structure from the Materials Project or the Crystallography Open Database and relaxing it with the learned potential PET-OMat"}, "ground_state": {"method": "r²SCAN+rVV10", "program": "dft", "energy_above_hull_meV_per_atom": 28, "magnetic_order": "ferromagnetic", "kind_of_order_is_decided_in_this_method": false}, "notes_on_the_results": {"notes": ["The plasma frequency is 0.48 eV along b, 0.27 along a and 0.11 along c, with a root mean square of 0.32.", "The resistivity times λ is 182 × 10⁻¹⁶ Ω m² along b, 504 along a and 1900 along c, with a harmonic mean of 375. A product of over 999 isn't given as a value, since it is only rough, and the k-mesh's noise can make it far too low.", "The mean plasma frequency is 0.00 eV for the majority spin and 0.32 eV for the minority spin, which add in squares. In these sums the two spins have 0.00 and 0.19 states per eV and atom. With one relaxation time, the current's spin polarisation is 100%, in favour of the minority spin.", "A plasma frequency under 0.2 eV may be mostly the k-mesh's noise.", "In this method it has few carriers, whose number rests on a slight overlap of the bands, so these figures are only rough.", "The remaining notes are on the crystal's structure and ground state.", "The magnetic order is undecided, since the lowest states are too close to rank with confidence.", "The ground state leaves out spin–orbit coupling, which is strong on Rh, and can change or remove the moments, and with them the order and any gap."]}, "run_times": {"this_property": ["r²SCAN+rVV10 single point with band energies, 5 runs (9 atoms, 504 k-points, spin-polarised): from 17 s (bands at 180 k-points) to 89 s (bands at 475 k-points) on 16 vCPUs, summing to 3.5 min.", "BoltzTraP2, band interpolation and Boltzmann transport, 3 runs (9 atoms, 3 bands): from 3 s (77 irreducible k-points) to 5 s (475 irreducible k-points) on 4 vCPUs (AMD EPYC), summing to 11 s.", "Together these used 57 vCPU-minutes."]}}